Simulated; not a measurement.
{"formula": "LaPt2GaAl", "space_group": "P4/nmm", "property": "optical response and colour of a metal", "method": {"name": "r²SCAN", "program": "dft", "known_error": "In our tests on 21 metals, its reflectance near 633 nm missed the measured one by 4 percentage points in the median, but by 19 to 28 in copper, TiN and AuAl₂, and in an earlier test by 38 in VN."}, "notes": ["The spectrum is that of independent particles, without local fields or spin–orbit coupling. The free electrons' damping isn't calculated, but taken as 0.1 eV. The transitions between bands are smeared by 0.1 eV, and their lifetimes, which would smooth peaks and dips, are left out.", "A reflectance is a flat surface's at normal incidence, and the colour is that of its mirror reflection in daylight. They and ε are means over polarisations. The film is free-standing and has that mean ε, and the sunlight is AM1.5G. The sphere is far smaller than the wavelength, and a value for a range is a mean over photon energy. The dip is the lowest clear local minimum from 390 to 750 nm, and its place is only rough.", "r²SCAN misplaces the f levels of La, so the transitions from or to them are unreliable.", "The lowest plasmon is taken as the first energy at which ε₁ rises through zero with an ε₂ under 2, or under 5 if that zero is sharp. The strongest peak of energy loss can lie far higher. Over 8 eV ε₁ often grazes zero, so the plasmon can be many eV wide, and another zero could have counted. Its energy hasn't been tested against measurement."], "values": {"unscreened_plasma_energy_of_free_electrons_eV": 4.15, "least_unscreened_plasma_energy_over_polarisations_eV": 2.66, "polarisation_of_plasmon_and_onset": "across c", "lowest_plasmon_eV": 13.51, "interband_onset_eV": null, "reflectance_percent": {"450 nm": 46, "550 nm": 51, "633 nm": 56, "650 nm": 57}, "permittivity_at_633_nm": {"ε1": -4.8, "ε2": 13}, "dip_in_reflectance": {"wavelength_nm": 390, "reflectance_percent": 37}, "interband_ε2": {"0.5 eV": 75, "0.75 eV": 59, "1 eV": 37, "1.25 eV": 24, "1.5 eV": 19, "2 eV": 12, "3 eV": 7.8, "5 eV": 8.3}, "plasmonic_quality_−ε1/ε2_at_633_nm": 0.38, "colour_CIELAB": {"L*": 77, "a*": 5, "b*": 7, "C*": 8}, "sunlight_absorbed_by_an_opaque_piece_percent": 38, "daylight_through_a_10_nm_film_percent": 38, "width_of_hyperbolic_range_eV": 0.0, "absorption_of_a_small_sphere_in_water_um2_per_um3": {"400 to 700 nm": 24, "700 to 1350 nm": 5.7}, "mean_interband_ε2_from_800_to_2500_nm": 41}, "structure": {"origin_choice": 2, "cell": {"a": 4.288, "c": 10.583}, "sites": [["La", "2c", 0.25, 0.25, 0.2492], ["Pt", "2a", 0.75, 0.25, 0], ["Pt", "2c", 0.25, 0.25, 0.6302], ["Ga", "2c", 0.25, 0.25, 0.8706], ["Al", "2b", 0.75, 0.25, 0.5]], "relaxed_in": "r²SCAN", "starting_structure": "a guess, made by putting other elements into another crystal's structure, and relaxing or resizing it with learned potentials"}, "ground_state": {"method": "r²SCAN", "program": "dft", "energy_above_hull_meV_per_atom": 6, "magnetic_order": "none"}, "notes_on_the_results": {"notes": ["The free electrons' plasma energy is 4.15 eV (4.7 across c and 2.7 along c). The plasmon is given for light polarised across c, where the crystal conducts best. That polarisation's ε₁ first rises through zero at 2.38 eV, but with an ε₂ of 12 that is too damped to count as a plasmon. The lowest zero that is sharp, or has little loss, is the plasmon at 13.51 eV.", "Up to 8 eV, the mean ε₂ of the transitions between bands has a local peak of 10 at 3.6 eV. For light polarised across c, the ε₂ of the transitions between bands is already over 1 at 0.3 eV, the lowest energy that is looked at, so no onset is given. A clear window, in which it stays under 1 just above the plasmon, is looked for only where the plasmon lies under 5 eV.", "At 633 nm, by axis, ε is −2.1 + 14i across c and −10 + 11i along c. Depending on the polarisation, it reflects 51% across c and 68% along c, a contrast of 17 points.", "The absorption of a small sphere of it in water has no strong, clear peak between 0.5 and 5 eV, but rises to 56 μm² per μm³ by 5 eV. The sphere's plasmon needs ε₁ near −3.5 and a small ε₂.", "From 2.85 eV to 3.40 eV, ε₁ is negative for one polarisation and positive for another, and that is the widest of several such stretches. But to count as hyperbolic it has to be larger in size than ε₂ in both, and no such range is 0.05 eV wide. Within that stretch it comes nearest at 2.97 eV, where ε is −2.2 + 9.3i across c and 1.3 + 5.5i along c."]}, "run_times": {"this_property": ["r²SCAN single point with independent-particle optics (10 atoms, 294 k-points, 147-point k-mesh for the optics, 169 bands, k·p interpolation between the k-points): 2.1 min on 4 vCPUs (AMD EPYC)."]}}